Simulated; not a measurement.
{"formula": "Cd3BeS4", "space_group": "P-43m", "property": "refractive index and optical absorption", "method": {"name": "r²SCAN by independent particles, moved to HSE06's gap, without excitons, local fields, phonons or spin–orbit coupling", "program": "dft", "known_error": "In our tests on 54 crystals with direct gaps over 1.2 eV, it missed the refractive index measured below the gap by 3% on average, while Abbe numbers were about a quarter too high, and absorption near the edge was often only half the measured."}, "notes": ["The onsets share the error of HSE06's gap. In our tests on 150 semiconductors to which it gave 1 to 4 eV, HSE06 missed the measured gap by 0.3 eV on average, and was up to about 1 eV too narrow in ionic ones.", "The remaining notes are on the crystal's structure and ground state.", "The gap in r²SCAN is typically 20 to 30% too narrow, by our tests."], "values": {"refractive_index_at_long_wavelengths": 2.29, "electronic_permittivity": 5.27, "refractive_index_at_589_nm": 2.42, "abbe_number": 12, "onset_of_direct_absorption_at_1_per_μm_eV": 2.77, "onset_above_band_gap_eV": 0.02, "onset_of_direct_absorption_at_10_per_μm_eV": 3.78, "direct_absorption_at_589_nm_per_μm": 0, "efficiency_of_an_ideal_solar_cell_0.5_μm_thick_by_direct_absorption_percent": 7.4}, "structure": {"cell": {"a": 5.616}, "sites": [["Cd", "3c", 0, 0.5, 0.5], ["Be", "1a", 0, 0, 0], ["S", "4e", 0.2216, 0.2216, 0.2216]], "relaxed_in": "r²SCAN", "starting_structure": "a calculated one from the Alexandria database"}, "ground_state": {"method": "r²SCAN", "program": "dft", "energy_above_hull_meV_per_atom": 51, "magnetic_order": "none"}, "notes_on_the_results": {"notes": ["Every transition is moved up by 0.56 eV, which makes the least direct gap 2.76 eV, as in HSE06. That is also its band gap.", "The transition across r²SCAN's least direct gap, at Γ, is allowed: its Kane energy 2|p|²/m is 8.66 eV, as a mean over polarisations. That is summed over the 3 transitions within about 0.03 eV of the lowest.", "Up to 10 eV, the mean ε₂, smoothed, has peaks of 4.2 at 4.6 eV, 8.6 at 6.7 eV and 9.2 at 8.3 eV.", "Sunlight (AM1.5G) offers 3.5 mA/cm² above the band gap of 2.76 eV, of which a film 500 nm thick on a mirror, with no reflection at its front, absorbs 3.3. With only the radiative loss of a perfect absorber with that gap, a film's efficiency would be 7.4%."]}, "run_times": {"this_property": ["HSE06 single point with band energies (8 atoms, 54 k-points, bands at 2 k-points): 15 s on 16 vCPUs (AMD EPYC).", "r²SCAN single point with independent-particle optics, 2 runs (8 atoms, 5×5×5 k-mesh): 7 s (1 k-point for the optics, 14 empty bands) and 47 s (34 empty bands) on 4 vCPUs (AMD EPYC).", "Together these used 7.6 vCPU-minutes."]}}